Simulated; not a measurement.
{"formula": "LaNiCuZn", "space_group": "R3m", "property": "plasma frequency and Fermi velocity", "method": {"name": "r²SCAN", "program": "The DFT code and BoltzTraP2 26.3.1", "known_error": "In our tests on 28 metals, its plasma frequencies missed the measured ones by 13% in the median and were mostly too high, most of all in the magnets Fe and FeSn, at 1.7 and 2.6 times the measured."}, "notes": ["BoltzTraP2 interpolated the bands from 299 irreducible k-points. The sums over the Fermi surface are at 300 K, without spin–orbit coupling. The plasma frequency is Drude's, unscreened. All electrons are taken to have one mean free path λ, which isn't calculated. Correlations that make electrons heavier are left out."], "structure": {"cell": {"a": 4.228, "c": 14.438}, "sites": [["La", "3a", 0, 0, 0], ["Ni", "3a", 0, 0, 0.1958], ["Cu", "3a", 0, 0, 0.8022], ["Zn", "3a", 0, 0, 0.5071]], "relaxed_in": "r²SCAN", "starting_structure": "a calculated one from the Alexandria database"}, "values": {"plasma_frequency_eV": 4.54, "rms_fermi_velocity_1e5_m_per_s": 4.34, "resistivity_times_mean_free_path_1e-16_ohm_m2": 12.0, "lowest_plasma_frequency_eV": 3.31, "highest_plasma_frequency_eV": 5.04, "resistivity_times_mean_free_path_along_best_axis_1e-16_ohm_m2": 10.1, "resistivity_times_mean_free_path_along_worst_axis_1e-16_ohm_m2": 19.4}, "ground_state": {"method": "r²SCAN", "program": "dft", "energy_above_hull_meV_per_atom": 19, "magnetic_order": "none"}, "notes_on_the_results": {"notes": ["The plasma frequency is 5.04 eV in the ab plane and 3.31 along c, with a root mean square of 4.54. On their own k-mesh, these sums have 0.78 states per eV and atom at the Fermi level.", "The resistivity times λ is 10.1 × 10⁻¹⁶ Ω m² in the ab plane and 19.4 along c, with a harmonic mean of 12.0."]}, "run_times": {"this_property": ["r²SCAN single point with band energies, 3 runs (4 atoms, 675 k-points): from 14 s (bands at 146 k-points) to 21 s (bands at 320 k-points) on 4 vCPUs (AMD EPYC), summing to 54 s.", "BoltzTraP2, band interpolation and Boltzmann transport, 2 runs (4 atoms, 2 bands): 5 s (146 irreducible k-points) and 6 s (299 irreducible k-points) on 4 vCPUs (Intel Xeon).", "Together these used 4.3 vCPU-minutes."]}}